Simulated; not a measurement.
{"formula": "YV2Ge2", "space_group": "I4/mmm", "property": "magnetic ground state among collinear orders", "method": {"name": "r²SCAN", "program": "dft", "known_error": "On metals of V to Ni other than oxides and halides in our tests, it told rightly whether a magnet has a net moment or is an antiferromagnet in 82 of 96, made strong magnets' net moments 14% too large on average, and gave moments to 13 of 22 that have no magnetic order. Its competing phases and elements may have used any of our builds. Put on one zero, their energies agreed within 0.13 meV per atom in nine of ten, but about one magnetic run in fifty ended in another state."}, "notes": ["The moments are spins alone, and a site's is that within a sphere whose radius is about 0.4 of its atom's shortest bond.", "Plain r²SCAN's moments in the antiferromagnetic metals that we tested were about right where the measured ones are large, but 1 to 2 μB too high where those are about 2 μB or less. Plain r²SCAN also gives moments, small or large, to many metals that have no magnetic order."], "caution": "Some of these results are doubtful; see the notes after them.", "values": {"magnetic_order": "antiferromagnetic", "kind_of_order_is_decided_in_this_method": true, "net_moment_μB_per_formula_unit": 0.0, "site_moments_μB": {"V": [1.1, -1.1]}, "list_of_orders": [{"order": "the ground state's order (spins opposed in all of the V–V pairs at 2.74 Å and all at 5.76 Å)", "energy_meV_per_magnetic_atom": -16.0}, {"order": "spins opposed in all of the V–V pairs at 2.74 Å and half at 5.76 Å (0.8 μB on V)", "energy_meV_per_magnetic_atom": -10.5}, {"order": "spins opposed in all of the V–V pairs at 2.74 Å and none at 5.76 Å (0.8 μB on V)", "energy_meV_per_magnetic_atom": -8.7}, {"order": "spins opposed in half of the V–V pairs at 2.74 Å and none at 5.76 Å (0.5 μB on V)", "energy_meV_per_magnetic_atom": -8.1}, {"order": "no moments", "energy_meV_per_magnetic_atom": 0}]}, "structure": {"cell": {"a": 3.91, "c": 11.496}, "sites": [["Y", "2a", 0, 0, 0], ["V", "4d", 0, 0.5, 0.25], ["Ge", "4e", 0, 0, 0.3907]], "relaxed_in": "r²SCAN", "starting_structure": "a calculated one from the Alexandria database"}, "ground_state": {"method": "r²SCAN", "program": "dft", "energy_above_hull_meV_per_atom": 15}, "notes_on_the_results": {"notes": ["By their coarse meshes of k-points, the list's energies can be several meV off.", "Spins are opposed in all of the V–V pairs at 2.76 Å and in none at 3.91 Å. The spins form alternating (101) layers, 1.9 Å apart. Only some starts reach its moments, and DFT often gives such a metal moments that the real one lacks, so this one's may not be real.", "This is the lowest state found from 12 collinear starts. The list's distances and energies, per V, are from rougher runs with fewer k-points, on the structure relaxed from parallel spins. With the two compared states relaxed and with the full k-points, this state lies 20 meV per V below the state without moments. The list leaves out further states, from −3.2 up."]}}